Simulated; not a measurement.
{"formula": "TiMn2GaC2", "space_group": "P6_3/mmc", "property": "magnetic ground state among collinear orders", "method": {"name": "r²SCAN", "program": "dft", "known_error": "On metals of V to Ni other than oxides and halides in our tests, it told rightly whether a magnet has a net moment or is an antiferromagnet in 82 of 96, made strong magnets' net moments 14% too large on average, and gave moments to 13 of 22 that have no magnetic order. Its competing phases and elements may have used any of our builds. Put on one zero, their energies agreed within 0.13 meV per atom in nine of ten, but about one magnetic run in fifty ended in another state."}, "notes": ["The moments are spins alone, and a site's is that within a sphere whose radius is about 0.4 of its atom's shortest bond.", "Plain r²SCAN's moments in the antiferromagnetic metals that we tested were about right where the measured ones are large, but 1 to 2 μB too high where those are about 2 μB or less. Plain r²SCAN also gives moments, small or large, to many metals that have no magnetic order."], "caution": "Some of these results are doubtful; see the notes after them.", "values": {"magnetic_order": "antiferromagnetic", "kind_of_order_is_decided_in_this_method": true, "net_moment_μB_per_formula_unit": 0.0, "site_moments_μB": {"Mn": [2.25, -2.25], "C": [0.13, -0.13]}, "list_of_orders": [{"order": "the ground state's order (spins opposed in none of the Mn–Mn pairs at 2.95 Å, all at 4.07 Å and none at 4.89 Å)", "energy_meV_per_magnetic_atom": -29}, {"order": "parallel spins", "energy_meV_per_magnetic_atom": 0}, {"order": "spins opposed in none of the Mn–Mn pairs at 2.95 Å, half at 4.07 Å and half at 4.89 Å", "energy_meV_per_magnetic_atom": 27}, {"order": "spins opposed in none of the Mn–Mn pairs at 2.95 Å, all at 4.07 Å and all at 4.89 Å", "energy_meV_per_magnetic_atom": 56}]}, "structure": {"cell": {"a": 2.962, "c": 17.343}, "sites": [["Ti", "2a", 0, 0, 0], ["Mn", "4f", "1/3", "2/3", 0.1317], ["Ga", "2b", 0, 0, 0.25], ["C", "4f", "1/3", "2/3", 0.5761]], "relaxed_in": "r²SCAN", "starting_structure": "a calculated one, made by putting other elements into a structure from the Materials Project or the Crystallography Open Database and relaxing it with the learned potential PET-OMat"}, "ground_state": {"method": "r²SCAN", "program": "dft", "energy_above_hull_meV_per_atom": 0}, "notes_on_the_results": {"notes": ["By their coarse meshes of k-points, the list's energies can be several meV off.", "Spins are parallel out to 2.96 Å, and opposed in all of the Mn–Mn pairs at 4.10 Å and in none at 4.88 Å. The spins form (001) layers 4.1 to 4.6 Å apart, two up and two down.", "This is the lowest state found from 15 collinear starts. The list's distances and energies, per Mn, are from rougher runs with fewer k-points, on the structure relaxed from parallel spins. With the two compared states relaxed and with the full k-points, this state lies 34 meV per Mn below parallel spins. The list leaves out further states, from +76 up."]}}